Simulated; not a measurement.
{"material": "amorphous Ti₀.₈Ga₀.₂O₁.₆₃N₀.₁₈ on GaN", "family": "amorphous insulators on GaN and silicon carbide", "design": {"channel": "GaN", "host": "Ti", "guest": "Ga", "share": 0.2, "nitrogen": 0.1}, "what": "one periodic stack of amorphous Ti₀.₈Ga₀.₂O₁.₆₃N₀.₁₈ and GaN(0001), with two interfaces", "formula": "Ga128Ti32H18N128O73", "method": "Quenched from the melt with the learned potential PET-MAD, and partly relaxed in r²SCAN with the channel's inner planes held. The barriers use this stack's line-up, HSE06 edges for the channel, and dielectric-dependent PBE0 edges for the vibrating glass. The channel is two mirrored halves, whose backs are capped with hydrogen and face each other across a gap.", "check_against_measurements": {"summary": "Barriers for holes were compared with 18 photoemission values from three groups, mostly of simple oxides on GaN. A change of insulator within one group's values was 0.63 eV off, against 1.03 eV for predicting no change, but among the metal oxides alone it was hardly better than predicting no change. Barriers for electrons failed the same check (1.6 eV off, no better than no change), and oxynitrides, the interface's own dipole and the other properties are unchecked.", "properties": {"barrier for holes": {"bar": "missed, with an error in a change of 0.63 eV, where 0.5 was allowed and predicting no change gives 1.03", "least_change_taken_as_resolved": "0.65 eV"}}, "failed": {"barrier for electrons": "an error in a change of 1.63 eV, against a bar of 0.50 and 1.60 for predicting no change"}}, "known_limit": "Against 12 measured cases on GaN and SiC, ten of this method's conduction edges were within about 0.8 eV, as often high as low. MgO's was about 3 eV too low, and that of an oxide of Al and Ti 1.5 eV too high. So a change in the barrier for electrons between insulators was no better than predicting none.", "caveats": ["By our own rule, a cell is partly crystallised if its cations' strongest Bragg peak is over half a perfect crystal's. Glassy ones have 0.15 to 0.4 of it, and some lie between.", "The hybrid's gaps of these glasses can miss those of real films by about 2 eV either way. Silica's is 9.9 eV against a measured 8.9 (Afanas'ev and Stesmans, 2000), and MgO's barriers on GaN are 2.3 eV for holes and 0.1 for electrons, against a measured 1.2 and 2.8 (Supardan and colleagues, 2019)."], "against_photoemission": "This very pair wasn't compared. In the check's TiO₂ on GaN, the insulator's conduction edge over the channel's valence edge is 0.53 eV above one group's measured value, and the barrier for holes is 0.34 eV above one group's measured value. Nitrogen moves the valence edge, and this design may miss by another amount.", "quench_ps": 13.8, "partly_crystallised": false, "strongest_bragg_peak_of_the_cations": 0.31, "barriers_ev": {"electrons": 0.647, "holes": 0.5}, "r2scan_gap_at_one_k_point_ev": 2.197, "largest_force_left_ev_angstrom": 0.072, "structure_from_learned_potential": {"lattice_angstrom": [[9.567, 5.524, 0.0], [-9.567, 5.524, 0.0], [0.0, 0.0, 46.009]], "sites_fractional": [["Ga", 0.9957, 0.4978, 0.6102], ["Ga", 0.1641, 0.8313, 0.6089], ["Ga", 0.9943, 0.0001, 0.6103], ["Ga", 0.1634, 0.3367, 0.6084], ["Ga", 0.3324, 0.6675, 0.6082], ["Ga", 0.3311, 0.1679, 0.6084], ["Ga", 0.4963, 0.4998, 0.6103], ["Ga", 0.6633, 0.833, 0.6069], ["Ga", 0.4951, 0.9989, 0.6107], ["Ga", 0.6636, 0.3322, 0.6102], ["Ga", 0.8308, 0.6693, 0.6101], ["Ga", 0.8297, 0.1656, 0.6113], ["N", 0.162, 0.6624, 0.5955], ["N", 0.3296, 0.0003, 0.5956], ["N", 0.1622, 0.1668, 0.5965], ["N", 0.3318, 0.5005, 0.595], ["N", 0.4971, 0.8361, 0.5949], ["N", 0.4999, 0.3357, 0.5959], ["N", 0.6631, 0.664, 0.5952], ["N", 0.8301, 0.0016, 0.5955], ["N", 0.6631, 0.1648, 0.5966], ["N", 0.8304, 0.5009, 0.5969], ["N", 0.9995, 0.8362, 0.5962], ["N", 0.9942, 0.3313, 0.5956], ["Ga", 0.1658, 0.6656, 0.5532], ["Ga", 0.3333, 0.9999, 0.5533], ["Ga", 0.1658, 0.1664, 0.5536], ["Ga", 0.3336, 0.5002, 0.553], ["Ga", 0.4995, 0.8342, 0.5529], ["Ga", 0.5007, 0.3343, 0.5535], ["Ga", 0.6661, 0.6656, 0.5532], ["Ga", 0.8334, 0.001, 0.5533], ["Ga", 0.6664, 0.166, 0.554], ["Ga", 0.8331, 0.5002, 0.5539], ["Ga", 0.0, 0.834, 0.5536], ["Ga", 0.9988, 0.3329, 0.5534], ["N", 0.0, 0.5, 0.5395], ["N", 0.1667, 0.8333, 0.5395], ["N", 0.0, 0.0, 0.5395], ["N", 0.1667, 0.3333, 0.5395], ["N", 0.3333, 0.6667, 0.5395], ["N", 0.3333, 0.1667, 0.5395], ["N", 0.5, 0.5, 0.5395], ["N", 0.6667, 0.8333, 0.5395], ["N", 0.5, 0.0, 0.5395], ["N", 0.6667, 0.3333, 0.5395], ["N", 0.8333, 0.6667, 0.5395], ["N", 0.8333, 0.1667, 0.5395], ["Ga", 0.0, 0.5, 0.4969], ["Ga", 0.1667, 0.8333, 0.4969], ["Ga", 0.0, 0.0, 0.4969], ["Ga", 0.1667, 0.3333, 0.4969], ["Ga", 0.3333, 0.6667, 0.4969], ["Ga", 0.3333, 0.1667, 0.4969], ["Ga", 0.5, 0.5, 0.4969], ["Ga", 0.6667, 0.8333, 0.4969], ["Ga", 0.5, 0.0, 0.4969], ["Ga", 0.6667, 0.3333, 0.4969], ["Ga", 0.8333, 0.6667, 0.4969], ["Ga", 0.8333, 0.1667, 0.4969], ["N", 0.1667, 0.6667, 0.483], ["N", 0.3333, 1.0, 0.483], ["N", 0.1667, 0.1667, 0.483], ["N", 0.3333, 0.5, 0.483], ["N", 0.5, 0.8333, 0.483], ["N", 0.5, 0.3333, 0.483], ["N", 0.6667, 0.6667, 0.483], ["N", 0.8333, 1.0, 0.483], ["N", 0.6667, 0.1667, 0.483], ["N", 0.8333, 0.5, 0.483], ["N", 0.0, 0.8333, 0.483], ["N", 1.0, 0.3333, 0.483], ["Ga", 0.1667, 0.6667, 0.4405], ["Ga", 0.3333, 1.0, 0.4405], ["Ga", 0.1667, 0.1667, 0.4405], ["Ga", 0.3333, 0.5, 0.4405], ["Ga", 0.5, 0.8333, 0.4405], ["Ga", 0.5, 0.3333, 0.4405], ["Ga", 0.6667, 0.6667, 0.4405], ["Ga", 0.8333, 1.0, 0.4405], ["Ga", 0.6667, 0.1667, 0.4405], ["Ga", 0.8333, 0.5, 0.4405], ["Ga", 0.0, 0.8333, 0.4405], ["Ga", 1.0, 0.3333, 0.4405], ["N", 0.0, 0.5, 0.4266], ["N", 0.1667, 0.8333, 0.4266], ["N", 0.0, 0.0, 0.4266], ["N", 0.1667, 0.3333, 0.4266], ["N", 0.3333, 0.6667, 0.4266], ["N", 0.3333, 0.1667, 0.4266], ["N", 0.5, 0.5, 0.4266], ["N", 0.6667, 0.8333, 0.4266], ["N", 0.5, 0.0, 0.4266], ["N", 0.6667, 0.3333, 0.4266], ["N", 0.8333, 0.6667, 0.4266], ["N", 0.8333, 0.1667, 0.4266], ["Ga", 0.0, 0.5, 0.384], ["Ga", 0.1667, 0.8333, 0.384], ["Ga", 0.0, 0.0, 0.384], ["Ga", 0.1667, 0.3333, 0.384], ["Ga", 0.3333, 0.6667, 0.384], ["Ga", 0.3333, 0.1667, 0.384], ["Ga", 0.5, 0.5, 0.384], ["Ga", 0.6667, 0.8333, 0.384], ["Ga", 0.5, 0.0, 0.384], ["Ga", 0.6667, 0.3333, 0.384], ["Ga", 0.8333, 0.6667, 0.384], ["Ga", 0.8333, 0.1667, 0.384], ["N", 0.1667, 0.6667, 0.3701], ["N", 0.3333, 1.0, 0.3701], ["N", 0.1667, 0.1667, 0.3701], ["N", 0.3333, 0.5, 0.3701], ["N", 0.5, 0.8333, 0.3701], ["N", 0.5, 0.3333, 0.3701], ["N", 0.6667, 0.6667, 0.3701], ["N", 0.8333, 1.0, 0.3701], ["N", 0.6667, 0.1667, 0.3701], ["N", 0.8333, 0.5, 0.3701], ["N", 0.0, 0.8333, 0.3701], ["N", 1.0, 0.3333, 0.3701], ["H", 0.3333, 1.0, 0.348], ["H", 0.1667, 0.1667, 0.348], ["H", 0.3333, 0.5, 0.348], ["H", 0.5, 0.8333, 0.348], ["H", 0.6667, 0.6667, 0.348], ["H", 0.6667, 0.1667, 0.348], ["H", 0.8333, 0.5, 0.348], ["H", 0.0, 0.8333, 0.348], ["H", 1.0, 0.3333, 0.348], ["Ga", 0.997, 0.5011, 0.0002], ["Ga", 0.1706, 0.8363, 0.9997], ["Ga", 0.0021, 0.005, 0.9987], ["Ga", 0.1654, 0.3332, 0.9977], ["Ga", 0.3252, 0.6646, 0.9984], ["Ga", 0.3367, 0.1719, 0.0026], ["Ga", 0.5022, 0.5074, 0.0008], ["Ga", 0.6654, 0.8354, 0.0008], ["Ga", 0.5018, 0.9995, 0.0011], ["Ga", 0.6677, 0.3324, 0.0011], ["Ga", 0.8343, 0.6703, 0.002], ["Ga", 0.8343, 0.1683, 0.0], ["N", 0.1631, 0.6672, 0.014], ["N", 0.3377, 0.0042, 0.0146], ["N", 0.1676, 0.1703, 0.0141], ["N", 0.3314, 0.5016, 0.0126], ["N", 0.4935, 0.8272, 0.0139], ["N", 0.5039, 0.3397, 0.0142], ["N", 0.6678, 0.6706, 0.015], ["N", 0.8349, 0.0015, 0.0135], ["N", 0.6678, 0.1674, 0.0146], ["N", 0.8319, 0.5007, 0.0143], ["N", 0.0036, 0.8389, 0.0135], ["N", 0.0007, 0.3363, 0.0138], ["Ga", 0.1665, 0.6667, 0.0563], ["Ga", 0.334, 0.0002, 0.0568], ["Ga", 0.1661, 0.1674, 0.0563], ["Ga", 0.3324, 0.5001, 0.0557], ["Ga", 0.4986, 0.8316, 0.0563], ["Ga", 0.5009, 0.3345, 0.0568], ["Ga", 0.6667, 0.6671, 0.057], ["Ga", 0.8341, 0.0003, 0.0562], ["Ga", 0.6672, 0.1667, 0.0567], ["Ga", 0.8336, 0.4999, 0.0567], ["Ga", 0.0012, 0.835, 0.0561], ["Ga", 0.0005, 0.3338, 0.056], ["N", 0.0, 0.5, 0.0704], ["N", 0.1667, 0.8333, 0.0704], ["N", 0.0, 0.0, 0.0704], ["N", 0.1667, 0.3333, 0.0704], ["N", 0.3333, 0.6667, 0.0704], ["N", 0.3333, 0.1667, 0.0704], ["N", 0.5, 0.5, 0.0704], ["N", 0.6667, 0.8333, 0.0704], ["N", 0.5, 0.0, 0.0704], ["N", 0.6667, 0.3333, 0.0704], ["N", 0.8333, 0.6667, 0.0704], ["N", 0.8333, 0.1667, 0.0704], ["Ga", 0.0, 0.5, 0.1129], ["Ga", 0.1667, 0.8333, 0.1129], ["Ga", 0.0, 0.0, 0.1129], ["Ga", 0.1667, 0.3333, 0.1129], ["Ga", 0.3333, 0.6667, 0.1129], ["Ga", 0.3333, 0.1667, 0.1129], ["Ga", 0.5, 0.5, 0.1129], ["Ga", 0.6667, 0.8333, 0.1129], ["Ga", 0.5, 0.0, 0.1129], ["Ga", 0.6667, 0.3333, 0.1129], ["Ga", 0.8333, 0.6667, 0.1129], ["Ga", 0.8333, 0.1667, 0.1129], ["N", 0.1667, 0.6667, 0.1268], ["N", 0.3333, 1.0, 0.1268], ["N", 0.1667, 0.1667, 0.1268], ["N", 0.3333, 0.5, 0.1268], ["N", 0.5, 0.8333, 0.1268], ["N", 0.5, 0.3333, 0.1268], ["N", 0.6667, 0.6667, 0.1268], ["N", 0.8333, 1.0, 0.1268], ["N", 0.6667, 0.1667, 0.1268], ["N", 0.8333, 0.5, 0.1268], ["N", 0.0, 0.8333, 0.1268], ["N", 1.0, 0.3333, 0.1268], ["Ga", 0.1667, 0.6667, 0.1693], ["Ga", 0.3333, 1.0, 0.1693], ["Ga", 0.1667, 0.1667, 0.1693], ["Ga", 0.3333, 0.5, 0.1693], ["Ga", 0.5, 0.8333, 0.1693], ["Ga", 0.5, 0.3333, 0.1693], ["Ga", 0.6667, 0.6667, 0.1693], ["Ga", 0.8333, 1.0, 0.1693], ["Ga", 0.6667, 0.1667, 0.1693], ["Ga", 0.8333, 0.5, 0.1693], ["Ga", 0.0, 0.8333, 0.1693], ["Ga", 1.0, 0.3333, 0.1693], ["N", 0.0, 0.5, 0.1833], ["N", 0.1667, 0.8333, 0.1833], ["N", 0.0, 0.0, 0.1833], ["N", 0.1667, 0.3333, 0.1833], ["N", 0.3333, 0.6667, 0.1833], ["N", 0.3333, 0.1667, 0.1833], ["N", 0.5, 0.5, 0.1833], ["N", 0.6667, 0.8333, 0.1833], ["N", 0.5, 0.0, 0.1833], ["N", 0.6667, 0.3333, 0.1833], ["N", 0.8333, 0.6667, 0.1833], ["N", 0.8333, 0.1667, 0.1833], ["Ga", 0.0, 0.5, 0.2258], ["Ga", 0.1667, 0.8333, 0.2258], ["Ga", 0.0, 0.0, 0.2258], ["Ga", 0.1667, 0.3333, 0.2258], ["Ga", 0.3333, 0.6667, 0.2258], ["Ga", 0.3333, 0.1667, 0.2258], ["Ga", 0.5, 0.5, 0.2258], ["Ga", 0.6667, 0.8333, 0.2258], ["Ga", 0.5, 0.0, 0.2258], ["Ga", 0.6667, 0.3333, 0.2258], ["Ga", 0.8333, 0.6667, 0.2258], ["Ga", 0.8333, 0.1667, 0.2258], ["N", 0.1667, 0.6667, 0.2397], ["N", 0.3333, 1.0, 0.2397], ["N", 0.1667, 0.1667, 0.2397], ["N", 0.3333, 0.5, 0.2397], ["N", 0.5, 0.8333, 0.2397], ["N", 0.5, 0.3333, 0.2397], ["N", 0.6667, 0.6667, 0.2397], ["N", 0.8333, 1.0, 0.2397], ["N", 0.6667, 0.1667, 0.2397], ["N", 0.8333, 0.5, 0.2397], ["N", 0.0, 0.8333, 0.2397], ["N", 1.0, 0.3333, 0.2397], ["H", 0.3333, 1.0, 0.2619], ["H", 0.1667, 0.1667, 0.2619], ["H", 0.3333, 0.5, 0.2619], ["H", 0.5, 0.8333, 0.2619], ["H", 0.6667, 0.6667, 0.2619], ["H", 0.6667, 0.1667, 0.2619], ["H", 0.8333, 0.5, 0.2619], ["H", 0.0, 0.8333, 0.2619], ["H", 1.0, 0.3333, 0.2619], ["Ti", 0.2822, 0.9327, 0.8365], ["Ti", 0.8255, 0.4625, 0.7428], ["Ti", 0.7098, 0.1471, 0.8714], ["O", 0.8145, 0.4108, 0.9119], ["O", 0.618, 0.2549, 0.8711], ["Ti", 0.3141, 0.8216, 0.6704], ["Ti", 0.1229, 0.4619, 0.9382], ["O", 0.665, 0.1098, 0.9123], ["Ti", 0.5506, 0.2437, 0.8308], ["O", 0.2653, 0.6437, 0.9577], ["O", 0.2498, 0.6262, 0.754], ["O", 0.6236, 0.9722, 0.7395], ["O", 0.1377, 0.9861, 0.804], ["N", 0.3526, 0.8257, 0.8521], ["Ti", 0.5199, 0.5668, 0.8387], ["O", 0.8411, 0.1694, 0.9604], ["O", 0.4073, 0.1125, 0.805], ["O", 0.8296, 0.9876, 0.6996], ["O", 0.6328, 0.1785, 0.6971], ["O", 0.4707, 0.5023, 0.6506], ["O", 0.5461, 0.9872, 0.9634], ["Ti", 0.8835, 0.5788, 0.9336], ["O", 0.898, 0.6963, 0.8143], ["O", 0.1113, 0.8378, 0.8528], ["O", 0.1417, 0.1831, 0.6895], ["O", 0.8776, 0.2874, 0.8653], ["O", 0.166, 0.3549, 0.6484], ["O", 0.6567, 0.3159, 0.9598], ["O", 0.3335, 0.1058, 0.8568], ["O", 0.7486, 0.2812, 0.7531], ["O", 0.415, 0.853, 0.9168], ["Ti", 0.9571, 0.1331, 0.6781], ["Ti", 0.1303, 0.4685, 0.6749], ["O", 0.3525, 0.6833, 0.6484], ["Ti", 0.7041, 0.814, 0.7954], ["O", 0.1989, 0.6461, 0.6941], ["Ti", 0.6106, 0.1268, 0.7357], ["Ti", 0.8839, 0.5334, 0.8285], ["O", 0.6829, 0.9625, 0.8654], ["Ti", 0.156, 0.7002, 0.7683], ["O", 0.4192, 0.3768, 0.7618], ["Ti", 0.6856, 0.6939, 0.9364], ["O", 0.993, 0.8537, 0.6985], ["O", 0.8376, 0.1766, 0.6521], ["O", 0.3571, 0.559, 0.8459], ["Ga", 0.3367, 0.6299, 0.7203], ["N", 0.0513, 0.5459, 0.8445], ["Ga", 0.7781, 0.2615, 0.937], ["O", 0.1771, 0.8434, 0.7458], ["O", 0.6615, 0.7167, 0.855], ["O", 0.0385, 0.0364, 0.9581], ["Ga", 0.5343, 0.9019, 0.8385], ["O", 0.1798, 0.8034, 0.6479], ["O", 0.5962, 0.0952, 0.8358], ["Ga", 0.3832, 0.2357, 0.7371], ["Ga", 0.245, 0.6291, 0.8576], ["Ga", 0.0268, 0.8309, 0.8908], ["N", 0.4287, 0.2781, 0.6985], ["Ti", 0.5618, 0.5482, 0.7598], ["O", 0.6646, 0.8222, 0.9609], ["Ti", 0.2376, 0.7626, 0.9317], ["O", 0.1399, 0.1979, 0.9024], ["O", 0.7162, 0.3736, 0.815], ["N", 0.5254, 0.4048, 0.8501], ["O", 0.8658, 0.9334, 0.8123], ["O", 0.3188, 0.9833, 0.6934], ["Ga", 0.1603, 0.9499, 0.7155], ["Ti", 0.2718, 0.0047, 0.7772], ["Ti", 0.9778, 0.472, 0.8819], ["O", 0.8414, 0.7025, 0.649], ["O", 0.6093, 0.7637, 0.91], ["Ti", 0.311, 0.3206, 0.676], ["O", 0.2076, 0.0839, 0.7451], ["Ti", 0.5127, 0.3507, 0.9441], ["N", 0.205, 0.8642, 0.9595], ["O", 0.1763, 0.5566, 0.8979], ["O", 0.5763, 0.8571, 0.8037], ["Ti", 0.464, 0.1566, 0.6749], ["O", 0.9445, 0.9107, 0.866], ["N", 0.148, 0.336, 0.9569], ["O", 0.8299, 0.6702, 0.962], ["O", 0.3522, 0.1958, 0.6483], ["O", 0.8465, 0.4501, 0.7035], ["N", 0.0397, 0.685, 0.9109], ["O", 0.8444, 0.7765, 0.9116], ["O", 0.6708, 0.5209, 0.9199], ["Ti", 0.9833, 0.8766, 0.8265], ["O", 0.9782, 0.5006, 0.9588], ["Ti", 0.0061, 0.1656, 0.9292], ["O", 0.5893, 0.6108, 0.7988], ["Ti", 0.8534, 0.8264, 0.675], ["O", 0.9888, 0.3185, 0.6936], ["O", 0.9569, 0.0001, 0.6502], ["Ti", 0.6579, 0.8395, 0.7238], ["O", 0.6738, 0.7175, 0.6946], ["O", 0.9763, 0.3193, 0.9166], ["O", 0.6489, 0.8111, 0.6465], ["O", 0.3483, 0.1866, 0.9618], ["O", 0.6637, 0.3094, 0.6507], ["Ga", 0.1926, 0.019, 0.9474], ["Ti", 0.5911, 0.9297, 0.9319], ["O", 0.4502, 0.1137, 0.7499], ["Ti", 0.2849, 0.1687, 0.8887], ["O", 0.982, 0.4676, 0.6507], ["Ti", 0.6291, 0.416, 0.883], ["O", 0.3024, 0.4789, 0.6947], ["O", 0.1911, 0.9913, 0.9074], ["O", 0.7017, 0.5223, 0.7463], ["O", 0.8475, 0.0204, 0.9113], ["O", 0.9706, 0.5631, 0.7687], ["O", 0.5003, 0.6488, 0.739], ["O", 0.7402, 0.8144, 0.7565], ["N", 0.4486, 0.2896, 0.9078], ["O", 0.4774, 0.7832, 0.6974], ["Ti", 0.7704, 0.8693, 0.8844], ["O", 0.5206, 0.5131, 0.9602], ["Ti", 0.8131, 0.3274, 0.6738], ["Ti", 0.5174, 0.678, 0.6681], ["O", 0.8254, 0.5269, 0.8655], ["O", 0.4625, 0.9909, 0.6505], ["O", 0.2543, 0.8393, 0.797]]}, "structure_after_r2scan": {"lattice_angstrom": [[9.567, 5.524, 0.0], [-9.567, 5.524, 0.0], [0.0, 0.0, 46.009]], "sites_fractional": [["Ga", 0.9984, 0.4965, 0.6106], ["Ga", 0.1662, 0.8298, 0.609], ["Ga", 0.9971, 0.999, 0.61], ["Ga", 0.1656, 0.3355, 0.6087], ["Ga", 0.3353, 0.6667, 0.6083], ["Ga", 0.3337, 0.167, 0.6088], ["Ga", 0.4987, 0.4988, 0.6101], ["Ga", 0.6657, 0.8323, 0.6068], ["Ga", 0.4975, 0.9978, 0.6106], ["Ga", 0.6661, 0.3311, 0.6104], ["Ga", 0.8332, 0.6681, 0.6097], ["Ga", 0.832, 0.1644, 0.6112], ["N", 0.1645, 0.6614, 0.5956], ["N", 0.3316, 0.9993, 0.5958], ["N", 0.1653, 0.1663, 0.5966], ["N", 0.3338, 0.4995, 0.595], ["N", 0.4995, 0.8353, 0.5948], ["N", 0.5022, 0.3345, 0.596], ["N", 0.6652, 0.6633, 0.5951], ["N", 0.8328, 0.0008, 0.5954], ["N", 0.6654, 0.1639, 0.5966], ["N", 0.833, 0.4995, 0.597], ["N", 0.0021, 0.8352, 0.596], ["N", 0.9966, 0.3304, 0.5956], ["Ga", 0.166, 0.6654, 0.5534], ["Ga", 0.3334, 0.9999, 0.5535], ["Ga", 0.1663, 0.1665, 0.5537], ["Ga", 0.3337, 0.5001, 0.5531], ["Ga", 0.4998, 0.8342, 0.5529], ["Ga", 0.501, 0.3342, 0.5536], ["Ga", 0.6663, 0.6655, 0.5532], ["Ga", 0.8337, 0.0011, 0.5533], ["Ga", 0.6666, 0.1659, 0.554], ["Ga", 0.8334, 0.4999, 0.554], ["Ga", 0.0004, 0.8339, 0.5536], ["Ga", 0.9992, 0.3329, 0.5536], ["N", 0.0, 0.5, 0.5395], ["N", 0.1667, 0.8333, 0.5395], ["N", 0.0, 0.0, 0.5395], ["N", 0.1667, 0.3333, 0.5395], ["N", 0.3333, 0.6667, 0.5395], ["N", 0.3333, 0.1667, 0.5395], ["N", 0.5, 0.5, 0.5395], ["N", 0.6667, 0.8333, 0.5395], ["N", 0.5, 0.0, 0.5395], ["N", 0.6667, 0.3333, 0.5395], ["N", 0.8333, 0.6667, 0.5395], ["N", 0.8333, 0.1667, 0.5395], ["Ga", 0.0, 0.5, 0.4969], ["Ga", 0.1667, 0.8333, 0.4969], ["Ga", 0.0, 0.0, 0.4969], ["Ga", 0.1667, 0.3333, 0.4969], ["Ga", 0.3333, 0.6667, 0.4969], ["Ga", 0.3333, 0.1667, 0.4969], ["Ga", 0.5, 0.5, 0.4969], ["Ga", 0.6667, 0.8333, 0.4969], ["Ga", 0.5, 0.0, 0.4969], ["Ga", 0.6667, 0.3333, 0.4969], ["Ga", 0.8333, 0.6667, 0.4969], ["Ga", 0.8333, 0.1667, 0.4969], ["N", 0.1667, 0.6667, 0.483], ["N", 0.3333, 1.0, 0.483], ["N", 0.1667, 0.1667, 0.483], ["N", 0.3333, 0.5, 0.483], ["N", 0.5, 0.8333, 0.483], ["N", 0.5, 0.3333, 0.483], ["N", 0.6667, 0.6667, 0.483], ["N", 0.8333, 1.0, 0.483], ["N", 0.6667, 0.1667, 0.483], ["N", 0.8333, 0.5, 0.483], ["N", 0.0, 0.8333, 0.483], ["N", 1.0, 0.3333, 0.483], ["Ga", 0.1667, 0.6667, 0.4405], ["Ga", 0.3333, 1.0, 0.4405], ["Ga", 0.1667, 0.1667, 0.4405], ["Ga", 0.3333, 0.5, 0.4405], ["Ga", 0.5, 0.8333, 0.4405], ["Ga", 0.5, 0.3333, 0.4405], ["Ga", 0.6667, 0.6667, 0.4405], ["Ga", 0.8333, 1.0, 0.4405], ["Ga", 0.6667, 0.1667, 0.4405], ["Ga", 0.8333, 0.5, 0.4405], ["Ga", 0.0, 0.8333, 0.4405], ["Ga", 1.0, 0.3333, 0.4405], ["N", 0.0, 0.5, 0.4266], ["N", 0.1667, 0.8333, 0.4266], ["N", 0.0, 0.0, 0.4266], ["N", 0.1667, 0.3333, 0.4266], ["N", 0.3333, 0.6667, 0.4266], ["N", 0.3333, 0.1667, 0.4266], ["N", 0.5, 0.5, 0.4266], ["N", 0.6667, 0.8333, 0.4266], ["N", 0.5, 0.0, 0.4266], ["N", 0.6667, 0.3333, 0.4266], ["N", 0.8333, 0.6667, 0.4266], ["N", 0.8333, 0.1667, 0.4266], ["Ga", 0.0, 0.5, 0.384], ["Ga", 0.1667, 0.8333, 0.384], ["Ga", 0.0, 0.0, 0.384], ["Ga", 0.1667, 0.3333, 0.384], ["Ga", 0.3333, 0.6667, 0.384], ["Ga", 0.3333, 0.1667, 0.384], ["Ga", 0.5, 0.5, 0.384], ["Ga", 0.6667, 0.8333, 0.384], ["Ga", 0.5, 0.0, 0.384], ["Ga", 0.6667, 0.3333, 0.384], ["Ga", 0.8333, 0.6667, 0.384], ["Ga", 0.8333, 0.1667, 0.384], ["N", 0.1667, 0.6667, 0.3701], ["N", 0.3333, 1.0, 0.3701], ["N", 0.1667, 0.1667, 0.3701], ["N", 0.3333, 0.5, 0.3701], ["N", 0.5, 0.8333, 0.3701], ["N", 0.5, 0.3333, 0.3701], ["N", 0.6667, 0.6667, 0.3701], ["N", 0.8333, 1.0, 0.3701], ["N", 0.6667, 0.1667, 0.3701], ["N", 0.8333, 0.5, 0.3701], ["N", 0.0, 0.8333, 0.3701], ["N", 1.0, 0.3333, 0.3701], ["H", 0.3333, 1.0, 0.348], ["H", 0.1667, 0.1667, 0.348], ["H", 0.3333, 0.5, 0.348], ["H", 0.5, 0.8333, 0.348], ["H", 0.6667, 0.6667, 0.348], ["H", 0.6667, 0.1667, 0.348], ["H", 0.8333, 0.5, 0.348], ["H", 0.0, 0.8333, 0.348], ["H", 1.0, 0.3333, 0.348], ["Ga", 0.998, 0.5002, 0.0007], ["Ga", 0.1699, 0.8337, 0.9999], ["Ga", 0.0027, 0.004, 0.9981], ["Ga", 0.1662, 0.332, 0.9983], ["Ga", 0.3263, 0.664, 0.9988], ["Ga", 0.3359, 0.1694, 0.0023], ["Ga", 0.5022, 0.506, 0.0005], ["Ga", 0.6653, 0.8338, 0.0004], ["Ga", 0.5024, 0.9984, 0.0009], ["Ga", 0.6669, 0.3307, 0.0019], ["Ga", 0.8341, 0.6687, 0.0018], ["Ga", 0.8358, 0.1681, 0.9994], ["N", 0.164, 0.666, 0.0144], ["N", 0.3378, 0.0027, 0.0145], ["N", 0.1676, 0.1681, 0.0141], ["N", 0.3326, 0.5008, 0.0129], ["N", 0.4948, 0.8271, 0.014], ["N", 0.5028, 0.3379, 0.0142], ["N", 0.6677, 0.6691, 0.0149], ["N", 0.8354, 0.0008, 0.013], ["N", 0.6691, 0.1663, 0.0146], ["N", 0.8321, 0.4994, 0.0144], ["N", 0.0029, 0.8377, 0.0134], ["N", 0.0013, 0.3351, 0.014], ["Ga", 0.1666, 0.6667, 0.0565], ["Ga", 0.3341, 0.0001, 0.0566], ["Ga", 0.166, 0.167, 0.0563], ["Ga", 0.3327, 0.5001, 0.0557], ["Ga", 0.4988, 0.8317, 0.0563], ["Ga", 0.5005, 0.3343, 0.0567], ["Ga", 0.6666, 0.667, 0.0568], ["Ga", 0.8342, 0.0003, 0.0558], ["Ga", 0.6674, 0.1664, 0.0567], ["Ga", 0.8336, 0.5, 0.0568], ["Ga", 0.001, 0.8349, 0.056], ["Ga", 0.0004, 0.3335, 0.0561], ["N", 0.0, 0.5, 0.0704], ["N", 0.1667, 0.8333, 0.0704], ["N", 0.0, 0.0, 0.0704], ["N", 0.1667, 0.3333, 0.0704], ["N", 0.3333, 0.6667, 0.0704], ["N", 0.3333, 0.1667, 0.0704], ["N", 0.5, 0.5, 0.0704], ["N", 0.6667, 0.8333, 0.0704], ["N", 0.5, 0.0, 0.0704], ["N", 0.6667, 0.3333, 0.0704], ["N", 0.8333, 0.6667, 0.0704], ["N", 0.8333, 0.1667, 0.0704], ["Ga", 0.0, 0.5, 0.1129], ["Ga", 0.1667, 0.8333, 0.1129], ["Ga", 0.0, 0.0, 0.1129], ["Ga", 0.1667, 0.3333, 0.1129], ["Ga", 0.3333, 0.6667, 0.1129], ["Ga", 0.3333, 0.1667, 0.1129], ["Ga", 0.5, 0.5, 0.1129], ["Ga", 0.6667, 0.8333, 0.1129], ["Ga", 0.5, 0.0, 0.1129], ["Ga", 0.6667, 0.3333, 0.1129], ["Ga", 0.8333, 0.6667, 0.1129], ["Ga", 0.8333, 0.1667, 0.1129], ["N", 0.1667, 0.6667, 0.1268], ["N", 0.3333, 1.0, 0.1268], ["N", 0.1667, 0.1667, 0.1268], ["N", 0.3333, 0.5, 0.1268], ["N", 0.5, 0.8333, 0.1268], ["N", 0.5, 0.3333, 0.1268], ["N", 0.6667, 0.6667, 0.1268], ["N", 0.8333, 1.0, 0.1268], ["N", 0.6667, 0.1667, 0.1268], ["N", 0.8333, 0.5, 0.1268], ["N", 0.0, 0.8333, 0.1268], ["N", 1.0, 0.3333, 0.1268], ["Ga", 0.1667, 0.6667, 0.1693], ["Ga", 0.3333, 1.0, 0.1693], ["Ga", 0.1667, 0.1667, 0.1693], ["Ga", 0.3333, 0.5, 0.1693], ["Ga", 0.5, 0.8333, 0.1693], ["Ga", 0.5, 0.3333, 0.1693], ["Ga", 0.6667, 0.6667, 0.1693], ["Ga", 0.8333, 1.0, 0.1693], ["Ga", 0.6667, 0.1667, 0.1693], ["Ga", 0.8333, 0.5, 0.1693], ["Ga", 0.0, 0.8333, 0.1693], ["Ga", 1.0, 0.3333, 0.1693], ["N", 0.0, 0.5, 0.1833], ["N", 0.1667, 0.8333, 0.1833], ["N", 0.0, 0.0, 0.1833], ["N", 0.1667, 0.3333, 0.1833], ["N", 0.3333, 0.6667, 0.1833], ["N", 0.3333, 0.1667, 0.1833], ["N", 0.5, 0.5, 0.1833], ["N", 0.6667, 0.8333, 0.1833], ["N", 0.5, 0.0, 0.1833], ["N", 0.6667, 0.3333, 0.1833], ["N", 0.8333, 0.6667, 0.1833], ["N", 0.8333, 0.1667, 0.1833], ["Ga", 0.0, 0.5, 0.2258], ["Ga", 0.1667, 0.8333, 0.2258], ["Ga", 0.0, 0.0, 0.2258], ["Ga", 0.1667, 0.3333, 0.2258], ["Ga", 0.3333, 0.6667, 0.2258], ["Ga", 0.3333, 0.1667, 0.2258], ["Ga", 0.5, 0.5, 0.2258], ["Ga", 0.6667, 0.8333, 0.2258], ["Ga", 0.5, 0.0, 0.2258], ["Ga", 0.6667, 0.3333, 0.2258], ["Ga", 0.8333, 0.6667, 0.2258], ["Ga", 0.8333, 0.1667, 0.2258], ["N", 0.1667, 0.6667, 0.2397], ["N", 0.3333, 1.0, 0.2397], ["N", 0.1667, 0.1667, 0.2397], ["N", 0.3333, 0.5, 0.2397], ["N", 0.5, 0.8333, 0.2397], ["N", 0.5, 0.3333, 0.2397], ["N", 0.6667, 0.6667, 0.2397], ["N", 0.8333, 1.0, 0.2397], ["N", 0.6667, 0.1667, 0.2397], ["N", 0.8333, 0.5, 0.2397], ["N", 0.0, 0.8333, 0.2397], ["N", 1.0, 0.3333, 0.2397], ["H", 0.3333, 1.0, 0.2619], ["H", 0.1667, 0.1667, 0.2619], ["H", 0.3333, 0.5, 0.2619], ["H", 0.5, 0.8333, 0.2619], ["H", 0.6667, 0.6667, 0.2619], ["H", 0.6667, 0.1667, 0.2619], ["H", 0.8333, 0.5, 0.2619], ["H", 0.0, 0.8333, 0.2619], ["H", 1.0, 0.3333, 0.2619], ["Ti", 0.2856, 0.9235, 0.8365], ["Ti", 0.8332, 0.4552, 0.7425], ["Ti", 0.7128, 0.1378, 0.871], ["O", 0.8159, 0.3926, 0.9143], ["O", 0.6209, 0.2453, 0.871], ["Ti", 0.3173, 0.8173, 0.6701], ["Ti", 0.1278, 0.4581, 0.9401], ["O", 0.6596, 0.0912, 0.9117], ["Ti", 0.555, 0.2333, 0.8309], ["O", 0.2726, 0.6415, 0.9585], ["O", 0.2635, 0.6199, 0.7542], ["O", 0.6306, 0.9671, 0.739], ["O", 0.1373, 0.9698, 0.8039], ["N", 0.3601, 0.821, 0.852], ["Ti", 0.5285, 0.5625, 0.839], ["O", 0.8467, 0.1757, 0.9596], ["O", 0.4088, 0.0997, 0.8051], ["O", 0.8366, 0.9846, 0.6989], ["O", 0.6395, 0.1746, 0.6968], ["O", 0.4767, 0.5015, 0.6504], ["O", 0.5468, 0.9896, 0.9631], ["Ti", 0.8777, 0.5639, 0.9343], ["O", 0.9071, 0.6786, 0.8152], ["O", 0.1158, 0.8283, 0.8534], ["O", 0.1468, 0.1784, 0.6898], ["O", 0.8771, 0.2791, 0.8655], ["O", 0.1689, 0.3497, 0.6487], ["O", 0.6506, 0.3094, 0.9606], ["O", 0.3435, 0.0968, 0.8568], ["O", 0.7614, 0.2744, 0.7526], ["O", 0.4045, 0.8475, 0.917], ["Ti", 0.9644, 0.1313, 0.6777], ["Ti", 0.1334, 0.4647, 0.6753], ["O", 0.3605, 0.6837, 0.6483], ["Ti", 0.7083, 0.8121, 0.7925], ["O", 0.2078, 0.6429, 0.6942], ["Ti", 0.6193, 0.1221, 0.7358], ["Ti", 0.8888, 0.5169, 0.8305], ["O", 0.688, 0.9527, 0.8633], ["Ti", 0.1661, 0.6919, 0.7677], ["O", 0.4211, 0.3653, 0.7631], ["Ti", 0.6866, 0.6899, 0.9356], ["O", 0.0003, 0.8488, 0.6984], ["O", 0.8426, 0.1742, 0.6519], ["O", 0.3692, 0.5593, 0.8475], ["Ga", 0.3487, 0.6231, 0.7204], ["N", 0.0596, 0.5344, 0.8471], ["Ga", 0.7502, 0.2372, 0.9383], ["O", 0.1872, 0.8352, 0.7453], ["O", 0.6674, 0.6983, 0.8583], ["O", 0.0392, 0.0329, 0.9575], ["Ga", 0.5388, 0.8961, 0.8367], ["O", 0.1831, 0.8004, 0.648], ["O", 0.6058, 0.09, 0.8347], ["Ga", 0.3891, 0.2277, 0.7376], ["Ga", 0.255, 0.6266, 0.86], ["Ga", 0.0278, 0.8215, 0.8911], ["N", 0.435, 0.2733, 0.6989], ["Ti", 0.5651, 0.5351, 0.7607], ["O", 0.6582, 0.8155, 0.9608], ["Ti", 0.2298, 0.7492, 0.9321], ["O", 0.154, 0.1961, 0.9015], ["O", 0.7219, 0.363, 0.8156], ["N", 0.5288, 0.3964, 0.8499], ["O", 0.8618, 0.9113, 0.8132], ["O", 0.3264, 0.9781, 0.6936], ["Ga", 0.1672, 0.9415, 0.7156], ["Ti", 0.2752, 0.9936, 0.7775], ["Ti", 0.9848, 0.4639, 0.8841], ["O", 0.8479, 0.6996, 0.6486], ["O", 0.6122, 0.7683, 0.9102], ["Ti", 0.3161, 0.3153, 0.6764], ["O", 0.2139, 0.0741, 0.7454], ["Ti", 0.5083, 0.344, 0.9443], ["N", 0.1986, 0.854, 0.9597], ["O", 0.1897, 0.5706, 0.9008], ["O", 0.5787, 0.8528, 0.8017], ["Ti", 0.4701, 0.1526, 0.6749], ["O", 0.9464, 0.8975, 0.866], ["N", 0.1543, 0.3312, 0.9575], ["O", 0.825, 0.6588, 0.9622], ["O", 0.357, 0.1926, 0.6486], ["O", 0.8532, 0.447, 0.7032], ["N", 0.0305, 0.6718, 0.9111], ["O", 0.8447, 0.778, 0.913], ["O", 0.6737, 0.5154, 0.9194], ["Ti", 0.9848, 0.8589, 0.8267], ["O", 0.9873, 0.5025, 0.9595], ["Ti", 0.0174, 0.1675, 0.9272], ["O", 0.6012, 0.6119, 0.7988], ["Ti", 0.8632, 0.8246, 0.6745], ["O", 0.9926, 0.3136, 0.6937], ["O", 0.9648, 0.9983, 0.6499], ["Ti", 0.6702, 0.8378, 0.7227], ["O", 0.6838, 0.7146, 0.6937], ["O", 0.0053, 0.3264, 0.9137], ["O", 0.6572, 0.8135, 0.6463], ["O", 0.347, 0.1806, 0.9614], ["O", 0.6678, 0.3067, 0.6507], ["Ga", 0.1905, 0.0103, 0.9472], ["Ti", 0.5775, 0.9142, 0.9319], ["O", 0.4598, 0.1094, 0.75], ["Ti", 0.2911, 0.1588, 0.8883], ["O", 0.9887, 0.4656, 0.6509], ["Ti", 0.6288, 0.4067, 0.8826], ["O", 0.3058, 0.4714, 0.695], ["O", 0.1927, 0.9822, 0.9074], ["O", 0.7064, 0.5114, 0.7474], ["O", 0.8653, 0.0281, 0.908], ["O", 0.9817, 0.5554, 0.7671], ["O", 0.5138, 0.6415, 0.7392], ["O", 0.7595, 0.8206, 0.7545], ["N", 0.454, 0.2796, 0.9077], ["O", 0.4866, 0.7754, 0.6978], ["Ti", 0.7756, 0.8677, 0.8838], ["O", 0.5184, 0.5072, 0.9599], ["Ti", 0.8145, 0.3207, 0.6741], ["Ti", 0.5278, 0.6773, 0.6676], ["O", 0.8302, 0.5119, 0.8672], ["O", 0.4673, 0.9879, 0.6504], ["O", 0.2596, 0.8288, 0.7968]]}, "definitions": "The barrier for holes is the channel's valence edge less the insulator's, and that for electrons is the insulator's conduction edge less the channel's. By our own rule, the glass's valence edge passes over one filled level for every 20 anions, which in oxides usually puts it 0.2 to 0.7 eV under the highest, and with nitrogen can put it further. Its conduction edge passes over up to as many empty levels that are spread over fewer than ten atoms.", "run_times": ["r²SCAN and HSE06 on the channel's crystal (4 atoms): 11 s on 16 vCPUs (Intel Xeon).", "melt, quench and vibrations of the glass with PET-MAD, 6 runs (112 atoms): 2,235 to 2,760 s each on 4 vCPUs (AMD EPYC).", "r²SCAN relaxation of the glass in the DFT code, 6 runs (112 atoms): 263 to 817 s each on 16 vCPUs (Intel Xeon).", "levels of the glass in the DFT code, once with HSE06 and twice with dielectric-dependent PBE0, 6 runs (112 atoms): 540 to 1,491 s each on 16 vCPUs (Intel Xeon).", "melt and quench of the insulator on the channel with PET-MAD, 10 runs (289 atoms): 580 to 1,475 s each on 16 vCPUs (AMD EPYC, Intel Xeon).", "r²SCAN relaxation of the stack in the DFT code, 10 runs (379 atoms): 404 to 750 s each on 16 vCPUs (Intel Xeon)."]}